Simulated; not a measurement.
{"formula": "NaScSiO4", "space_group": "Pnma", "property": "relaxed structure and formation energy", "method": {"name": "r²SCAN", "program": "dft", "known_error": "On oxides and halides in our tests, it missed measured formation enthalpies by 0.07 eV per atom and volumes by 1% on average. Its competing phases and elements may have used any of our builds. Put on one zero, their energies agreed within 0.13 meV per atom in nine of ten, but about one magnetic run in fifty ended in another state."}, "notes": ["A learned potential took the relaxation's first steps, and DFT finished it. No distortion of lower symmetry was looked for, except any that an order of spins or orbitals brings, so the crystal may be unstable against one.", "The hull is built from a list of measured and predicted phases of these elements, in the same method. Most of those were relaxed by a learned potential and then loosely by DFT, which in a few left the potential's cell as it was.", "In our tests the cohesive energies of 22 transition metals missed by 0.4 eV per atom on average, and a compound carries its elements' errors in proportion.", "A label such as O1 counts that element's sites, in the structure's order.", "The formation energy is relative to bcc Na, hcp Sc (ferromagnetic in r²SCAN, unlike the real metal; the moments lower that metal by about 40 meV per Sc atom), diamond Si and O₂ molecules.", "Our list of phases has no other structure of this formula, so none was compared.", "The gap in r²SCAN is typically 20 to 30% too narrow, by our tests."], "structure": {"cell": {"a": 10.638, "b": 6.127, "c": 5.011}, "sites": [["Na", "4a", 0, 0, 0], ["Sc", "4c", 0.2221, 0.25, 0.4946], ["Si", "4c", 0.3969, 0.25, 0.052], ["O", "4c", 0.0422, 0.25, 0.3479], ["O", "4c", 0.3826, 0.25, 0.733], ["O", "8d", 0.1773, 0.5454, 0.7002]], "relaxed_in": "r²SCAN", "before_relaxation": {"source": "a guess, made by putting other elements into another crystal's structure, and relaxing or resizing it with learned potentials", "space_group": "Pnma", "cell": {"a": 10.641, "b": 6.141, "c": 5.007}, "sites": [["Na", "4a", 0, 0, 0], ["Sc", "4c", 0.222, 0.25, 0.4941], ["Si", "4c", 0.3966, 0.25, 0.051], ["O", "4c", 0.042, 0.25, 0.3491], ["O", "4c", 0.3824, 0.25, 0.7317], ["O", "8d", 0.1775, 0.5457, 0.6988]]}}, "values": {"formation_energy_eV_per_atom": -3.168, "energy_above_hull_meV_per_atom": 0, "cohesive_energy_eV_per_atom": 6.19, "band_gap_eV": 5.07, "gap_is_direct": false, "least_direct_gap_eV": 5.17, "density_g_per_cm3": 3.25, "volume_Å3_per_atom": 11.66, "magnetic_order": "none", "dimensions_of_bonding": 3, "is_polar": false, "nearest_neighbours_Å": {"Si–O": 1.61, "Sc–O": 2.05, "Na–O": 2.3}, "neighbours": {"Na": "6 O (2 at 2.30, 2 at 2.36 and 2 at 2.43 Å)", "Sc": "6 O at 2.05 to 2.21 Å", "Si": "4 O (1 at 1.61, 1 at 1.63 and 2 at 1.66 Å) [SiO₄ tetrahedron, angles 98 to 114°]", "O1": "1 Si at 1.63 Å, 1 Sc at 2.05 Å (Si–O–Sc 141°) and 2 Na at 2.36 Å", "O2": "1 Si at 1.61 Å, 1 Sc at 2.08 Å and 2 Na at 2.30 Å", "O3": "1 Si at 1.66 Å, 2 Sc at 2.14 and 2.21 Å and 1 Na at 2.43 Å"}, "shortest_distances_of_other_pairs_Å": {"Sc–Si": 2.89, "Na–Si": 2.93, "Na–Na": 3.06, "Na–Sc": 3.33, "Si–Si": 3.8}, "lowest_mixture_of_other_formulas": [{"formula": "Na4Sc2Si4O13", "space_group": "Pna2_1", "share_of_atoms": 0.821, "formation_energy_eV_per_atom": -3.008, "structure_is_from": "the Materials Project"}, {"formula": "Sc2O3", "space_group": "Ia-3", "share_of_atoms": 0.179, "formation_energy_eV_per_atom": -3.857, "structure_is_from": "the Materials Project"}], "energy_above_that_mixture_meV_per_atom": -9}, "notes_on_the_results": {"notes": ["Through its 6 O, Na shares edges with 2 Na, 2 Sc and 2 Si, and corners with 4 Sc and 2 Si. Through its 6 O, Sc shares edges with 2 Na and 1 Si, and corners with 4 Na, 4 Sc (Sc–O–Sc 134°) and 4 Si. Through its 4 O, Si shares edges with 2 Na and 1 Sc, and corners with 2 Na and 4 Sc.", "The relaxed crystal is itself among the listed phases, one built by analogy with a form of NaYSiO₄.", "No moments survive from a start with parallel spins.", "The band gap is indirect, from the zone-boundary point k = (0.5, 0, 0.5) to Γ. The least direct gap lies at Γ. Here k is in the reciprocal axes of the conventional cell."]}, "run_times": {"relaxation_and_ground_state": ["The learned potential PET-MAD, first guess at the structure, which DFT may not use (28 atoms): 16 s on 4 vCPUs (AMD EPYC).", "r²SCAN single point (28 atoms, 36 k-points, spin-polarised): 37 s on 4 vCPUs (Intel Xeon).", "r²SCAN single point (28 atoms, 120 k-points): 11 s on 16 vCPUs (Intel Xeon).", "r²SCAN relaxation (28 atoms, 36 k-points, 4 steps): 9 s on 16 vCPUs (Intel Xeon).", "r²SCAN single point with band energies (28 atoms, 36 k-points, bands at 68 k-points): 19 s on 16 vCPUs (Intel Xeon).", "r²SCAN single point with band energies (28 atoms, 36 k-points, bands at 15 k-points): 31 s on 4 vCPUs (Intel Xeon).", "Together these used 16 vCPU-minutes."]}}